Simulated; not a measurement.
{"formula": "Cd4TeSe3", "space_group": "R3m", "property": "point defect", "of": {"defect": "F on Se's site", "site": ["Se", "3a", 0, 0, 0.0612]}, "method": {"name": "r²SCAN+rVV10 supercell at one k-point, searched from several starting structures in PBEsol, corrected for its size, and set against HSE06's band edges", "program": "VASP 6.6.1, with our DFT code for the band edges and the permittivity, and pydefect 0.10.1 for the correction", "known_error": "Twenty donors' levels were 0.15 eV from measured ones on average, but the seven deeper than 0.1 eV were 0.4 off and the worst 1.4; formation energies were 0.5 eV off for Schottky and Frenkel pairs, nearly all in halides, and a like calculation of neutral oxygen vacancies was 0.8 eV off."}, "notes": ["F₂ is taken as no richer than at 1000 K and 1 bar, and all else is at 0 K.", "The remaining notes are on the crystal's structure and ground state.", "The ground state's two gaps alone don't show whether spin–orbit coupling has inverted the bands.", "With spin–orbit coupling a gap in r²SCAN+rVV10 is usually too narrow, unless the bands are inverted, so it needn't be nearer the real one than the gap without."], "caution": "Some of these results are doubtful; see the notes after them.", "structure": {"cell": {"a": 4.388, "c": 42.991}, "sites": [["Cd", "3a", 0, 0, 0], ["Cd", "3a", 0, 0, 0.2419], ["Cd", "3a", 0, 0, 0.4943], ["Cd", "3a", 0, 0, 0.747], ["Te", "3a", 0, 0, 0.3074], ["Se", "3a", 0, 0, 0.0612], ["Se", "3a", 0, 0, 0.5559], ["Se", "3a", 0, 0, 0.8085]], "relaxed_in": "r²SCAN+rVV10", "starting_structure": "a calculated one from the Alexandria database"}, "values": {"host_band_gap_eV": 0.92, "stable_charges": [1, -1], "further_charges_may_be_stable": true, "transition_levels": [{"charges": "+1/-1", "above_valence_band_eV": 0.88, "below_conduction_band_eV": 0.04}], "formation_energy_with_fermi_level_at_valence_band_top_eV": {"+1": 0.62, "-1": 2.38}, "formation_energy_with_fermi_level_in_mid_gap_eV": 1.08, "growth_for_these_energies": {"favours_the_defect": "most", "chemical_potentials_from_elements_at_0_K_eV": {"F": -3.79, "Se": -1.45}, "in_equilibrium_with": ["the phases into which the crystal would decompose, in its place", "elemental Cd", "solid CdTe from the Materials Project", "solid CdF₂ from the Materials Project"]}}, "ground_state": {"method": "r²SCAN+rVV10", "program": "our DFT code", "energy_above_hull_meV_per_atom": 14, "magnetic_order": "none"}, "notes_on_the_results": {"notes": ["Charges from +1 to −1 were calculated, in a supercell of 56 atoms whose images lie 11.6 Å apart. There, at one mean-value k-point, away from Γ, VASP relaxed twelve defect structures with PBEsol, and then, with r²SCAN+rVV10, the best at each charge that the defect held. A relaxation stops, often at its first step in the second functional, once it is predicted to gain under 4 meV more in the first or 8 meV in the second, and that gain is counted. One that runs out of steps may have up to 50 meV left. The size correction (after Kumagai and Oba) uses a static permittivity of 9.8 to 10.0 by axis, from our DFT code's perturbation theory with r²SCAN. That functional gives this crystal a direct gap of only 0.53 eV, so the permittivity is a rough one, from a coarse k-mesh that avoids the points of high symmetry. Of three sites it is on the one that is lowest at a charge of +1, by 0.14 and 0.15 eV in PBEsol. Its other charges were started only there, and on another site its levels may differ.", "Aligned by the mean electrostatic potential, HSE06's valence-band top lies 0.22 eV below r²SCAN+rVV10's, and its conduction-band bottom 0.23 eV above r²SCAN+rVV10's, whose gap is 0.46 eV with the supercell's settings. These values leave out spin–orbit coupling, which narrows the ground state's gap by 0.26 eV. Unless it is said below, a deep level stays put while those edges move, so its depth changes by that edge's shift.", "The level (+1/−1) takes more than one electron at once, but there the charge 0 lies 0.02 eV higher by a hydrogen-like estimate, so near that a negative U isn't shown.", "At a charge of +1, it has 3 Cd at 2.31 to 2.42 Å, where Se had 4 Cd at 2.63 to 2.66 Å (of which 1 Cd is now 3.96 Å away), and lies 0.6 Å off the site. At a charge of −1, it has 3 Cd at 2.23 to 2.63 Å, where Se had 4 Cd at 2.63 to 2.66 Å (of which 1 Cd is now 3.37 Å away), and lies 1.3 Å off the site, and one Cd atom has moved 1.0 Å towards the defect's site.", "These energies put the crystal 14 meV per atom above its competing phases of other formulas, which is within the functional's error, so it is taken as level with them, which narrows the chemical potentials' range or fixes them.", "The level (+1/−1) lies so near the conduction-band bottom that the charge −1 may not be stable. Only the nearest neighbours are listed, so longer bonds may be left out.", "The remaining notes are on the crystal's structure and ground state.", "Another structure of this formula, one from the Materials Project in space group Pmm2, lies 6 meV per atom below the crystal.", "In r²SCAN+rVV10, a gap as narrow as this crystal's is often half the real one, or less."]}, "run_times": {"this_property": ["Our DFT code, r²SCAN single point, 2 runs (8 atoms): 10 s (49 k-points) and 12 s (196 k-points) on 4 vCPUs (AMD EPYC).", "Our DFT code, r²SCAN single point with band energies, 3 runs (8 atoms): from 11 s (100 k-points, bands at 4 k-points) to 22 s (98 k-points, bands at 59 k-points) on 4 vCPUs (AMD EPYC), summing to 45 s.", "Our DFT code, HSE06 single point (8 atoms, 100 k-points): 40 min on 16 vCPUs (AMD EPYC).", "Our DFT code, r²SCAN DFPT permittivity and Born charges with their ground state (8 atoms, 49 k-points): 7.3 min on 4 vCPUs (AMD EPYC).", "Our DFT code, r²SCAN DFPT Γ-point phonons with their ground state (8 atoms, 49 k-points): 9.7 min on 16 vCPUs (AMD EPYC).", "pydefect, finite-size charge corrections, 11 runs: 2 to 3 s each on 4 vCPUs, summing to 29 s.", "Its runs, timed or not, include those on the perfect crystal, and any on an element, but not those behind its hull of competing phases."]}}